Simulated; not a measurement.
{"formula": "Gd3Bi5O12", "space_group": "I-43m", "property": "piezoelectric response", "method": {"name": "r²SCAN, from the Berry phases and stresses of strained cells, the Born charges and the vibrations at Γ, at 0 K, with those charges from Berry phases, and with the electronic permittivity in HSE06, in its magnetic order and averaged over that order's domains", "program": "dft", "known_error": "In our tests of r²SCAN on three crystals like wurtzite, d₃₃ was 2 to 20% from the measured one, and a soft crystal's coefficients, or those whose electrons' and atoms' parts largely cancel, can be much further off; none of those tests was on a magnet."}, "notes": ["Perturbation theory here doesn't take r²SCAN with spin, so the electronic permittivity, on which k² and g rest in part, is HSE06's. In our tests HSE06's electronic permittivity was 5% below the measured one in MnO, and 7 to 25% below PBEsol+U's in four oxides.", "The coefficients are the independent ones of one structural domain, in Voigt's notation, with x along a and y in the plane of a and b. e is for a held strain, and d for a free crystal. Both change sign in the inverted crystal.", "The values leave out spin–orbit coupling.", "The remaining notes are on the crystal's structure and ground state.", "With spin–orbit coupling a gap in r²SCAN is usually too narrow, so it needn't be nearer the real one than the gap without.", "r²SCAN can choose the wrong magnetic order, or give one to a crystal that really has none."], "caution": "The crystal's structure or ground state is in some doubt; see the notes after the results.", "structure": {"cell": {"a": 11.077}, "sites": [["Gd", "12d", 0.25, 0.5, 0], ["Bi", "8c", 0.24, 0.24, 0.24], ["Bi", "12e", 0.2811, 0, 0], ["O", "24g", 0.1048, 0.1048, 0.395], ["O", "24g", 0.1374, 0.1374, 0.6561]], "relaxed_in": "r²SCAN", "starting_structure": "a guess, made by putting other elements into a known structure and scaling its cell"}, "values": {"largest_longitudinal_e_C_per_m2": 0.23, "largest_longitudinal_d_pC_per_N": 3.3, "largest_shear_d_pC_per_N": 5.7, "size_of_hydrostatic_d_pC_per_N": 0.0, "largest_longitudinal_g_mV_m_per_N": 20.0, "largest_thickness_coupling_k2_percent": 0.3, "largest_shear_thickness_coupling_k2_percent": 0.7, "largest_clamped_film_e31f_C_per_m2": 0.24, "largest_harvesting_figure_GPa": 0.36, "e_C_per_m2": {"e14": 0.2}, "d_pC_per_N": {"d14": 5.7}, "elastic_constants_GPa": {"C11": 133, "C12": 33.2, "C44": 35.1}}, "ground_state": {"method": "r²SCAN", "program": "dft", "energy_above_hull_meV_per_atom": 0, "magnetic_order": "ferrimagnetic", "kind_of_order_is_decided_in_this_method": false}, "notes_on_the_results": {"notes": ["The longitudinal e is largest in size along [111], at +0.23 C/m². Of that, −0.07 comes from the electrons with the atoms held, and +0.30 from the atoms' shifts, to which the vibration at 219 cm⁻¹ (80% O and 11% Bi, by kinetic energy) gives +0.51.", "A plate's most nearly longitudinal thickness vibration has a coupling k² of up to 0.3%, with the plate's normal along [111]. Along it, the static permittivity with the cell held is 18.4, and the stiffness against stretching is 113 GPa. A shear thickness vibration's k² is up to 0.7%, with the normal along [110]. Its motion is along (x, y, z) = (0.00, 0.00, 1.00), with an e of 0.20 C/m² in size and a stiffness at zero field of 35.1 GPa. The static permittivity along that normal is 18.4.", "In a film that its substrate holds in the plane, the transverse coefficient e₃₁,f, which is the charge on its faces for a stretch in the plane, is up to 0.24 C/m² in size, with the film's normal along (x, y, z) = (0.40, 0.40, 0.83). With that normal, e₃₁,f is −0.24 C/m² for a stretch along (x, y, z) = (0.71, −0.71, 0.00), against −0.06 for one across that. Of the −0.24, +0.08 comes from the electrons with the atoms held, and −0.32 from the atoms' shifts, to which the vibration at 219 cm⁻¹ (80% O and 11% Bi, by kinetic energy) gives −0.53. The harvesting figure e₃₁,f²/ε is up to 0.36 GPa, with the normal along (x, y, z) = (0.40, 0.40, 0.83), where the film's relative permittivity is 18.4.", "In size, the largest longitudinal d is 3.3 pC/N, along [111]. The largest voltage coefficient g of a plate with electrodes on its faces, which is d over the free crystal's permittivity, both along its normal, is 20.0 mV m/N, along [111]. The largest shear coefficient of any cut is 5.7 pC/N in size, with the field along [001], and the shear in the plane normal to the field. The crystal isn't polar, so an equal pressure on all sides gives no polarisation.", "For comparison, the crystal was relaxed again and calculated wholly in PBEsol. Its volume there is 1.8% smaller. Its gap on the k-mesh is then 2.56 eV. That gives a largest longitudinal e of 0.25 C/m² and d of 3.9 pC/N. That relaxation, and any run in PBEsol with phonons or Berry phases, count in this record's times, but not in its values.", "The remaining notes are on the crystal's structure and ground state.", "The magnetic order is undecided, since the lowest states are too close to rank with confidence.", "The gap depends on the order: in r²SCAN and on the same k-points, another state, with opposed spins and no net moment, has a gap that is 0.06 eV wider.", "The ground state's band edges weren't searched for again with spin–orbit coupling, so its gap with that may be too wide.", "Without spin–orbit coupling, a wide gap in r²SCAN of an oxide of Bi is typically within about 10% of the measured edge of absorption."]}, "run_times": {"this_property": ["r²SCAN finite-difference Γ-point phonons with their ground state (40 atoms, 3×3×3 k-mesh, spin-polarised): 26 min on 16 vCPUs (AMD EPYC).", "r²SCAN single point with Berry-phase polarisation, 41 runs (40 atoms, 3×3×3 k-mesh, spin-polarised): 27 to 86 s each on 16 vCPUs (AMD EPYC), summing to 39 min.", "HSE06 single point (40 atoms, 2×2×2 k-mesh, spin-polarised): 71 s on 16 vCPUs (AMD EPYC).", "HSE06 DFPT permittivity and Born charges with their ground state (40 atoms, 2×2×2 k-mesh, further k-points of its own for the field's response, spin-polarised): 8.4 min on 32 vCPUs (AMD EPYC).", "PBEsol single point (40 atoms, 3×3×3 k-mesh, spin-polarised): 63 s on 4 vCPUs (AMD EPYC).", "PBEsol single point (40 atoms, 4×4×4 k-mesh, spin-polarised): 41 s on 16 vCPUs (AMD EPYC).", "PBEsol relaxation (40 atoms, 3×3×3 k-mesh, spin-polarised, 6 steps): 45 s on 16 vCPUs (AMD EPYC).", "PBEsol single point with band energies, 4 runs (40 atoms, 4×4×4 k-mesh, spin-polarised): from 66 s to 2.1 min (both of those: bands at 15 k-points) on 16 vCPUs, summing to 5.6 min.", "PBEsol DFPT Γ-point phonons, permittivity and Born charges with their ground state (40 atoms, 3×3×3 k-mesh, further k-points of its own for the field's response, spin-polarised): 7.2 min on 16 vCPUs (AMD EPYC).", "PBEsol single point with Berry-phase polarisation (40 atoms, 3×3×3 k-mesh, spin-polarised): 82 s on 4 vCPUs (AMD EPYC).", "PBEsol single point with Berry-phase polarisation, 4 runs (40 atoms, 3×3×3 k-mesh, spin-polarised): 20 to 33 s each on 16 vCPUs (AMD EPYC), summing to 1.9 min.", "Together these used 27 vCPU-hours."]}}